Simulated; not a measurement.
{"formula": "SrSn4", "space_group": "Cmcm", "property": "Raman spectrum", "method": {"name": "harmonic modes at Γ, from force constants by perturbation theory in r²SCAN", "program": "The DFT code, with our own scripts for the modes and their symmetries", "known_error": "In our tests on 8 metals, half of 23 measured Raman lines were met within 2.1%, but three were 13 to 15% off."}, "notes": ["The lines' areas aren't calculated.", "The k-points can move a metal's low modes far: in our tests a denser mesh raised one by half in one metal, and made a large imaginary one real in another.", "The values leave out spin–orbit coupling.", "The remaining notes are on the crystal's structure and ground state.", "r²SCAN puts grey tin, the reference for Sn, about 0.1 eV per atom too far below white tin, the metal (against the real difference in Mehl et al., arXiv:2010.07168). So a metal's formation energy can be about 0.1 eV too high for each Sn atom, as our fit to measured intermetallics also finds, with a wide scatter. That changes its energy above the hull only where elemental Sn is a competing phase."], "caution": "Some of these results are doubtful; see the notes after them.", "structure": {"cell": {"a": 4.616, "b": 17.553, "c": 7.158}, "sites": [["Sr", "4c", 0, 0.3877, 0.25], ["Sn", "4a", 0, 0, 0], ["Sn", "4c", 0, 0.5893, 0.25], ["Sn", "8f", 0, 0.1957, 0.0472]], "relaxed_in": "r²SCAN", "starting_structure": "a measured one from the Crystallography Open Database"}, "values": {"lines_allowed_by_symmetry": 12, "strongest_line_cm-1": null, "strongest_line_percent_of_area": null, "strongest_line_efficiency_1e-9_per_cm_per_sr": null, "total_efficiency_1e-9_per_cm_per_sr": null, "lines": [{"frequency_cm-1": 54, "symmetry": "B3g", "kinetic_energy_and_motion": "Sn 77%, Sr 23%"}, {"frequency_cm-1": 71, "symmetry": "Ag", "kinetic_energy_and_motion": "Sn 75%, Sr 25%"}, {"frequency_cm-1": 74, "symmetry": "B3g", "kinetic_energy_and_motion": "Sn 96%"}, {"frequency_cm-1": 74, "symmetry": "B1g", "kinetic_energy_and_motion": "Sn 100%"}, {"frequency_cm-1": 82, "symmetry": "B1g", "kinetic_energy_and_motion": "Sr 59%, Sn 41%"}, {"frequency_cm-1": 97, "symmetry": "B3g", "kinetic_energy_and_motion": "Sn 98%"}, {"frequency_cm-1": 97, "symmetry": "Ag", "kinetic_energy_and_motion": "Sn 96%"}, {"frequency_cm-1": 107, "symmetry": "B2g", "kinetic_energy_and_motion": "Sn 100%"}, {"frequency_cm-1": 112, "symmetry": "Ag", "kinetic_energy_and_motion": "Sr 71%, Sn 29%"}, {"frequency_cm-1": 123, "symmetry": "B3g", "kinetic_energy_and_motion": "Sr 72%, Sn 28%"}, {"frequency_cm-1": 123, "symmetry": "B1g", "kinetic_energy_and_motion": "Sn 59%, Sr 41%"}, {"frequency_cm-1": 146, "symmetry": "Ag", "kinetic_energy_and_motion": "Sn 99%"}], "optical_modes_by_where_symmetry_allows_them": {"Raman": "4Ag + 3B1g + B2g + 4B3g", "infrared": "5B1u + 5B2u + 3B3u", "neither Raman nor infrared": "2Au"}}, "ground_state": {"method": "r²SCAN", "program": "dft", "energy_above_hull_meV_per_atom": 69, "magnetic_order": "none"}, "notes_on_the_results": {"notes": ["In r²SCAN the crystal has no gap, so any laser would be in resonance.", "A separate calculation of its harmonic spectrum, by frozen waves, found no imaginary mode at its own wavevectors."]}, "run_times": {"this_property": ["r²SCAN DFPT Γ-point phonons with their ground state (10 atoms, 360 k-points): 27 min on 16 vCPUs (AMD EPYC)."]}}